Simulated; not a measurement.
{"formula": "BaLa2VO5", "space_group": "Immm", "property": "electric field gradients and quadrupole couplings", "method": {"name": "r²SCAN+U (U = 1 eV on V)", "program": "dft", "known_error": "In our tests on 74 crystals, none a known magnet or with a U, 83 quadrupole couplings lay typically 10% from the measured ones, but small ones can be far off, and in four salts with nearly degenerate d orbitals Fe's Mössbauer splittings were mostly 1.6 to 3 times too large."}, "notes": ["The gradients are for atoms at rest. Vzz is the tensor's principal value of largest size. A coupling is the size of eQVzz/h, for the isotope's tabulated quadrupole moment Q (Stone, IAEA, INDC(NDS)-0833, 2021). A site's number counts its element's sites in the structure's order.", "The gradients are those of the magnetic state, whose order, uneven filling of the orbitals or slight distortion can give a site a gradient or an asymmetry that the structure's symmetry forbids. Where it makes a site's atoms differ, the largest is given. An NQR line leaves out the hyperfine field of that order, which would split it.", "The remaining notes are on the crystal's structure and ground state.", "In our tests on oxides, the gap in r²SCAN with a U missed measured ones by 0.5 eV on average, and was about as often too wide as too narrow.", "r²SCAN+U can choose the wrong magnetic order, or give one to a crystal that really has none."], "caution": "Some of these results are doubtful; see the notes after them.", "values": {"sites": {"Ba": {"Vzz_1e21_V_per_m2": 11.7, "asymmetry": 0.4, "isotope": "137Ba", "quadrupole_coupling_size_MHz": 66.9, "highest_NQR_line_MHz": 34.3}, "La": {"Vzz_1e21_V_per_m2": -14.4, "asymmetry": 0.24, "isotope": "139La", "quadrupole_coupling_size_MHz": 71.7, "highest_NQR_line_MHz": 15.3}, "V": {"Vzz_1e21_V_per_m2": -7.49, "asymmetry": 0.05, "Vzz_axis": "along a (towards a neighbouring O)", "isotope": "51V", "quadrupole_coupling_size_MHz": 9.41, "highest_NQR_line_MHz": 2.02}, "O1": {"Vzz_1e21_V_per_m2": -1.75, "asymmetry": 0.85, "isotope": "17O", "quadrupole_coupling_size_MHz": 1.08, "highest_NQR_line_MHz": 0.294}, "O2": {"Vzz_1e21_V_per_m2": -1.09, "asymmetry": 0.32, "isotope": "17O", "quadrupole_coupling_size_MHz": 0.676, "highest_NQR_line_MHz": 0.199}}}, "structure": {"cell": {"a": 3.982, "b": 6.013, "c": 11.776}, "sites": [["Ba", "2a", 0, 0, 0], ["La", "4j", 0.5, 0, 0.2957], ["V", "2c", 0.5, 0.5, 0], ["O", "2d", 0.5, 0, 0.5], ["O", "8l", 0, 0.2391, 0.3593]], "relaxed_in": "r²SCAN+U (U = 1 eV on V)", "starting_structure": "a calculated one from the Open Quantum Materials Database"}, "ground_state": {"method": "r²SCAN+U", "program": "dft", "energy_above_hull_meV_per_atom": 24, "magnetic_order": "antiferromagnetic"}, "notes_on_the_results": {"notes": ["By Löwdin's projections, V's d orbitals hold 3.57 electrons, and dxy + dx²−y² − (dxz + dyz)/2 − dz² is −0.11, with z along the axis of Vzz. These counts move charge from anions to cations, so they compare only between sites with like neighbours, and to about 0.03 electron. A positive imbalance makes Vzz more positive, but uneven p orbitals, which aren't counted, often outweigh it.", "Where the asymmetry is near 1, Vzz's sign and axis say little.", "The remaining notes are on the crystal's structure and ground state.", "The lowest calculated mixture of competing phases rests on the fitted energy of V, with which that metal's compounds are usually off by 0.1 eV for each of its atoms, and seldom by over 0.3. Alloys and other metal-rich compounds of V are left out in r²SCAN+U, and one of them might lower the mixture.", "The electrons with a U may settle in several states, and this is the lowest that a search found in this cell."]}, "run_times": {"this_property": ["r²SCAN+U single point with electric field gradients (18 atoms, 240 k-points, spin-polarised): 29 s on 16 vCPUs (AMD EPYC).", "r²SCAN+U single point (18 atoms, 240 k-points, spin-polarised): 32 s on 16 vCPUs (AMD EPYC).", "Together these used 16 vCPU-minutes."]}}